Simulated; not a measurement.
{"formula": "CaLaSi3", "space_group": "Cmcm", "property": "relaxed structure and formation energy", "method": {"name": "r²SCAN", "program": "dft", "known_error": "On alloys and other crystals with few anions or none in our tests, it missed measured formation enthalpies by 0.05 eV per atom and volumes by 1.5% on average. Its competing phases and elements may have used one too. Put on one zero, their energies agreed within 0.13 meV per atom in nine of ten, but about one magnetic run in fifty ended in another state."}, "notes": ["A learned potential took the relaxation's first steps, and DFT finished it. No distortion of lower symmetry was looked for, except any that an order of spins or orbitals brings, so the crystal may be unstable against one.", "The hull is built from a list of measured and predicted phases of these elements, in the same method. Most of those were relaxed by a learned potential and then loosely by DFT, which in a few left the potential's cell as it was.", "The states at the Fermi level are averaged over about 0.1 eV.", "A label such as Si1 counts that element's sites, in the structure's order.", "The formation energy is relative to fcc Ca, double hcp La and diamond Si.", "Our list of phases has no other structure of this formula, so none was compared."], "structure": {"cell": {"a": 4.526, "b": 24.969, "c": 3.964}, "sites": [["Ca", "4c", 0, 0.2025, 0.25], ["La", "4c", 0, 0.9292, 0.25], ["Si", "4c", 0, 0.3259, 0.25], ["Si", "4c", 0, 0.5241, 0.25], ["Si", "4c", 0, 0.6195, 0.25]], "relaxed_in": "r²SCAN", "before_relaxation": {"source": "a calculated one from the Alexandria database", "space_group": "Cmcm", "cell": {"a": 4.492, "b": 25.007, "c": 3.984}, "sites": [["Ca", "4c", 0, 0.2026, 0.25], ["La", "4c", 0, 0.9292, 0.25], ["Si", "4c", 0, 0.3262, 0.25], ["Si", "4c", 0, 0.5241, 0.25], ["Si", "4c", 0, 0.6193, 0.25]]}}, "values": {"formation_energy_eV_per_atom": -0.654, "energy_above_hull_meV_per_atom": 13, "cohesive_energy_eV_per_atom": 4.66, "band_gap_eV": 0.0, "states_at_fermi_level_per_eV_per_atom": 0.43, "unenhanced_sommerfeld_coefficient_mJ_per_K2_per_mol_of_atoms": 1.02, "density_g_per_cm3": 3.9, "volume_Å3_per_atom": 22.4, "magnetic_order": "none", "dimensions_of_bonding": 3, "is_polar": false, "nearest_neighbours_Å": {"Si–Si": 2.32, "Ca–Si": 3.07, "La–Si": 3.23}, "neighbours": {"Ca": "7 Si (2 at 3.07, 1 at 3.08 and 4 at 3.09 Å), 4 Ca at 3.83 Å and 2 La at 3.84 Å", "La": "12 Si at 3.23 to 3.43 Å, 2 Ca at 3.84 Å and 4 La (2 at 3.96 and 2 at 4.05 Å)", "Si1": "2 Si at 2.41 Å (111° apart), 5 Ca (1 at 3.08 and 4 at 3.09 Å) and 2 La at 3.43 Å", "Si2": "3 Si (2 at 2.32 and 1 at 2.38 Å) and 6 La (4 at 3.23 and 2 at 3.28 Å)", "Si3": "3 Si (1 at 2.38 and 2 at 2.41 Å), 2 Ca at 3.07 Å and 4 La at 3.24 Å"}, "lowest_mixture_of_other_formulas": [{"formula": "LaSi2", "space_group": "I4_1/amd", "share_of_atoms": 0.6, "formation_energy_eV_per_atom": -0.705, "structure_is_from": "the Materials Project"}, {"formula": "CaSi", "space_group": "Cmcm", "share_of_atoms": 0.4, "formation_energy_eV_per_atom": -0.609, "structure_is_from": "the Materials Project"}], "energy_above_that_mixture_meV_per_atom": 13}, "notes_on_the_results": {"notes": ["The relaxed crystal is itself among the listed phases, one from Alexandria.", "No moments survive from a start with parallel spins."]}, "run_times": {"relaxation_and_ground_state": ["The learned potential PET-MAD, first guess at the structure, which DFT may not use (10 atoms): 14 s on 4 vCPUs (AMD EPYC).", "r²SCAN single point, 4 runs (10 atoms): from 7 s (144 k-points, light settings) to 25 s (144 k-points, spin-polarised, light settings) on 4 vCPUs, summing to 66 s.", "r²SCAN relaxation, 2 runs (10 atoms): 12 s (168 k-points, 5 steps) and 12 s (384 k-points, 3 steps) on 16 vCPUs (AMD EPYC).", "r²SCAN single point with band energies (10 atoms, 200 k-points, bands at 198 k-points): 12 s on 16 vCPUs (AMD EPYC).", "Together these used 15 vCPU-minutes."]}}